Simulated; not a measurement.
{"formula": "PrPO4", "space_group": "P2_1/c", "property": "relaxed structure and formation energy", "method": {"name": "r²SCAN", "program": "our DFT code", "known_error": "On compounds of trivalent lanthanides with 4f in the core in our tests, it missed measured volumes by 1.5% and five formation enthalpies by 0.1 eV per atom on average. Its competing phases and elements may have used any of our builds. Put on one zero, their energies agreed within 0.13 meV per atom in nine of ten, but about one magnetic run in fifty ended in another state."}, "notes": ["A learned potential took the relaxation's first steps, and DFT finished it. No distortion of lower symmetry was looked for, except any that an order of spins or orbitals brings, so the crystal may be unstable against one.", "The hull is built from a list of measured and predicted phases of these elements, in the same method. Most of those were relaxed by a learned potential and then loosely by DFT, which in a few left the potential's cell as it was.", "A label such as O1 counts that element's sites, in the structure's order.", "The formation energy is relative to double hcp Pr, black P (measured enthalpies usually start from red P or else from white P, which lies higher) and O₂ molecules.", "Pr is calculated as trivalent, with its 4f electrons held in the core, so their moment and levels are left out. Its PAW file is pslibrary's, regenerated with an added f projector that was set by agreement with VASP.", "Holding 4f in the core leaves false steps in formation energy from one lanthanide to the next. In our tests against measurement, and relative to La₂O₃, the sesquioxides in plain r²SCAN are bound too weakly by 0.4 eV for each Pr, 0.25 for Nd and 0.1 for Sm, and too strongly by up to 0.1 for Tb to Er and 0.2 for Tm. Gd's and Lu's, with 4f in the valence, are 0.15 and 0.2 too weak on that scale. The steps are smaller in alloys. The energy above the hull mostly cancels these steps. A frozen 4f shell overstates the lanthanides' contraction. In our r²SCAN tests against measured cells, insulators' volumes were typically 2% too large with Pr or Nd and 1 to 2% too small with Dy to Tm, against 0.5% too large with Y, La or Lu. Pr's filled 4f level can really lie above the anions' bands, and narrow the gap greatly. Pr₂O₃'s measured optical gap is 3.9 eV (quoted by Boust et al., arXiv:2110.00400), while in our test HSE06 gave 5.3 with Pr's 4f shell frozen.", "The gap in r²SCAN is usually too narrow, unless a real 4f level lies inside it."], "structure": {"cell": {"a": 6.453, "b": 7.034, "c": 8.215, "beta": 126.29}, "sites": [["Pr", "4e", 0.1823, 0.1583, 0.282], ["P", "4e", 0.3091, 0.6627, 0.1965], ["O", "4e", 0.1179, 0.6684, 0.6191], ["O", "4e", 0.1931, 0.5062, 0.2506], ["O", "4e", 0.3335, 0.6056, 0.0275], ["O", "4e", 0.4153, 0.2129, 0.1262]], "relaxed_in": "r²SCAN", "before_relaxation": {"source": "a measured one from the Crystallography Open Database", "space_group": "P2_1/c", "cell": {"a": 6.434, "b": 6.981, "c": 8.17, "beta": 126.44}, "sites": [["Pr", "4e", 0.1819, 0.1586, 0.2818], ["P", "4e", 0.3087, 0.663, 0.196], ["O", "4e", 0.1174, 0.6673, 0.6184], ["O", "4e", 0.1943, 0.5051, 0.2502], ["O", "4e", 0.3313, 0.6046, 0.0256], ["O", "4e", 0.414, 0.215, 0.126]]}}, "values": {"formation_energy_eV_per_atom": -3.246, "energy_above_hull_meV_per_atom": 0, "band_gap_eV": 6.3, "gap_is_direct": false, "least_direct_gap_eV": 6.36, "density_g_per_cm3": 5.21, "volume_Å3_per_atom": 12.52, "magnetic_order_without_4f_moments": "none", "dimensions_of_bonding": 3, "is_polar": false, "nearest_neighbours_Å": {"P–O": 1.53, "Pr–O": 2.46}, "neighbours": {"Pr": "9 O at 2.46 to 2.79 Å [1 more O at 3.21 Å]", "P": "4 O (1 at 1.53, 2 at 1.54 and 1 at 1.55 Å)", "O1": "1 P at 1.55 Å and 3 Pr (1 at 2.57, 1 at 2.66 and 1 at 2.79 Å)", "O2": "1 P at 1.54 Å and 2 Pr at 2.47 and 2.51 Å", "O3": "1 P at 1.54 Å and 2 Pr at 2.48 and 2.56 Å", "O4": "1 P at 1.53 Å and 2 Pr at 2.46 and 2.52 Å"}, "lowest_mixture_of_other_formulas": [{"formula": "Pr2P4O13", "space_group": "C2/c", "share_of_atoms": 0.792, "formation_energy_eV_per_atom": -2.866, "structure_is_by_analogy": true}, {"formula": "Pr2O3", "space_group": "Ia-3", "share_of_atoms": 0.208, "formation_energy_eV_per_atom": -3.548, "structure_is_from": "the Materials Project"}], "energy_above_that_mixture_meV_per_atom": -238}, "measured": ["Measured at an unlisted temperature: a = 6.434 Å, b = 6.981 Å, c = 8.170 Å and β = 126.44° (Ni et al., American Mineralogist 80, 21, 1995; COD 9001649). The relaxed volume is 1.8% larger. In the measured cell, the relaxed fractional coordinates put every atom within 0.02 Å of its measured place.", "The measured enthalpy of formation is −3.426 eV per atom, at 298 K, by high-temperature drop solution calorimetry, taken here to be of the form with space group P2_1/c (Shelyug et al., Frontiers in Chemistry, 2018). Measured enthalpies take phosphorus as white or red, and white lies well above the black form that is calculated.", "The measured isotropic shear modulus is 64 GPa, on a polycrystal (quoted by Chong et al., RSC Advances, 2024).", "The measured isotropic Young's modulus is 164 GPa, on a polycrystal (quoted by Chong et al., RSC Advances, 2024).", "The measured melting point is 2211 K (quoted by Chong et al., RSC Advances, 2024).", "The measured heat capacity is 17.6 J/(K·mol of atoms), at 25 °C, by calorimetry (quoted by Van Hoozen et al., Geochimica et Cosmochimica Acta, 2020).", "A measured enthalpy of formation is usually for about 298 K, and from the elements in their standard states. It includes zero-point motion and the heat that the compound and its elements take up from 0 K, which a calculated formation energy leaves out.", "Measured: formation enthalpy -1983 kJ/mol (powder, 298 K, oxide melt solution calorimetry).", "Measured: volume 12.30 Å³/atom (diffraction)."], "notes_on_the_results": {"notes": ["Through its 9 O, Pr shares edges with 6 Pr and 2 P, and corners with 5 P. Through its 4 O, P shares edges with 2 Pr, and corners with 5 Pr.", "Only estimates put some other structures of this formula higher, so one may still be lower. They rest partly on a stored DFT result in VASP's r²SCAN, shifted by a fit to the scale of our DFT code's r²SCAN, and partly on a structure that a learned potential relaxed, and DFT didn't. The nearest are in space groups I4_1/amd and P3_121, and are estimated to lie about 35 and 45 meV per atom higher.", "The relaxed crystal is itself among the listed phases, one from the Materials Project, and the Materials Project or the COD lists a sample in its space group.", "No moments survive from a start with parallel spins.", "The band gap is indirect, from the zone-boundary point k = (0.5, 0, 0) to Γ. The least direct gap lies at Γ. Here k is in the reciprocal axes of the conventional cell."]}, "run_times": {"relaxation_and_ground_state": ["The learned potential PET-OMat, first guess at the structure, which DFT may not use (24 atoms): 11 s on 4 vCPUs (AMD EPYC).", "Our DFT code, r²SCAN single point (24 atoms, 36 k-points, spin-polarised): 18 s on 4 vCPUs (AMD EPYC).", "Our DFT code, r²SCAN single point (24 atoms, 126 k-points): 8 s on 16 vCPUs (AMD EPYC).", "Our DFT code, r²SCAN relaxation (24 atoms, 36 k-points, 5 steps): 11 s on 16 vCPUs (AMD EPYC).", "Our DFT code, r²SCAN single point with band energies, 2 runs (24 atoms, 36 k-points): 6 s (bands at 29 k-points) and 14 s (bands at 99 k-points) on 16 vCPUs (AMD EPYC).", "Together these used 12 vCPU-minutes."]}}